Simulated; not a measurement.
{"formula": "CdZn2S3", "space_group": "Cc", "property": "point defect", "of": {"defect": "interstitial H"}, "method": {"name": "r²SCAN supercell at one k-point, searched from several starting structures in PBEsol, corrected for its size, and set against HSE06's band edges", "program": "VASP 6.6.1, with our DFT code for the band edges and the permittivity, and pydefect 0.10.1 for the correction", "known_error": "Hydrogen's levels were 0.07 eV from measured ones on average in eight semiconductors; formation energies were 0.5 eV off for Schottky and Frenkel pairs, nearly all in halides, and a like calculation of neutral oxygen vacancies was 0.8 eV off."}, "notes": ["Charges from +1 to −1 were calculated, in a supercell of 48 atoms whose images lie 10.3 Å apart. There, at one mean-value k-point, away from Γ, VASP relaxed ten defect structures with PBEsol, and then, with r²SCAN, the best at each charge that the defect held. A relaxation stops, often at its first step in the second functional, once it is predicted to gain under 4 meV more in the first or 8 meV in the second, and that gain is counted. One that runs out of steps may have up to 50 meV left. The size correction (after Kumagai and Oba) uses a static permittivity of 8.8 to 8.9 by axis.", "H₂ is taken as no richer than at 1000 K and 1 bar, and all else is at 0 K. Steam and hydrogen's other gaseous compounds are counted only as solids at 0 K, so in a crystal that hydrogen reduces easily the true formation energy is higher.", "Only its likeliest places were calculated, so a lower one may have been missed. Only the nearest neighbours are listed, so longer bonds may be left out. HSE06 often makes so wide a gap too narrow, by a few tenths of an eV or, in the widest, by over 2 eV, so levels may lie further from one edge or both than is given, and one just inside the true gap may be missed. The edges' error also passes into the formation energies of charged states, and of those with a shallow or localised carrier.", "The remaining notes are on the crystal's structure and ground state.", "The gap in r²SCAN is typically 20 to 30% too narrow, by our tests."], "values": {"host_band_gap_eV": 2.82, "stable_charges": [1, -1], "transition_levels": [{"charges": "+1/-1", "above_valence_band_eV": 2.03, "below_conduction_band_eV": 0.79}], "formation_energy_with_fermi_level_at_valence_band_top_eV": {"+1": 0.31, "0": 2.91, "-1": 4.36}, "formation_energy_with_fermi_level_in_mid_gap_eV": 1.72, "growth_for_these_energies": {"favours_the_defect": "most", "chemical_potentials_from_elements_at_0_K_eV": {"H": -0.71}, "in_equilibrium_with": ["H₂ gas at 1000 K and 1 bar"]}}, "structure": {"cell": {"a": 6.787, "b": 11.804, "c": 6.76, "beta": 109.08}, "sites": [["Cd", "4a", 0, 0.0869, 0], ["Zn", "4a", 0.0004, 0.417, 0.0028], ["Zn", "4a", 0.0017, 0.2547, 0.5038], ["S", "4a", 0.1053, 0.4185, 0.3696], ["S", "4a", 0.1357, 0.2625, 0.8717], ["S", "4a", 0.1386, 0.0947, 0.3946]], "relaxed_in": "r²SCAN", "starting_structure": "a calculated one from the Alexandria database"}, "ground_state": {"method": "r²SCAN", "program": "our DFT code", "energy_above_hull_meV_per_atom": 10, "magnetic_order": "none"}, "notes_on_the_results": {"notes": ["Aligned by the mean electrostatic potential, HSE06's valence-band top lies 0.44 eV below r²SCAN's, and its conduction-band bottom 0.20 eV above r²SCAN's, whose gap is 2.19 eV with the supercell's settings. Unless it is said below, a deep level stays put while those edges move, so its depth changes by that edge's shift.", "The level (+1/−1) takes more than one electron at once (negative U), and there the charge 0 lies 0.57 eV higher.", "At a charge of +1, it has 1 S at 1.35 Å, and one Zn atom has moved 0.7 Å away from it. At a charge of −1, it has 1 Zn at 1.78 Å and 2 Cd at 2.05 to 2.19 Å."]}, "run_times": {"this_property": ["Our DFT code, r²SCAN single point (12 atoms, 36 k-points): 7 s on 4 vCPUs (AMD EPYC 9R45).", "Our DFT code, HSE06 single point (12 atoms, 36 k-points): 59 s on 16 vCPUs (AMD EPYC).", "Our DFT code, r²SCAN single point with band energies (12 atoms, 80 k-points, bands at 4 k-points): 21 s on 4 vCPUs (AMD EPYC).", "Our DFT code, r²SCAN DFPT Γ-point phonons, permittivity and Born charges with their ground state (12 atoms, 4×4×4 k-mesh, further k-points of its own for the field's response): 87 s on 16 vCPUs (AMD EPYC).", "pydefect, finite-size charge corrections, 13 runs: 2 to 3 s each on 4 vCPUs (AMD EPYC), summing to 28 s.", "Its runs, timed or not, include those on the perfect crystal, and any on an element, but not those behind its hull of competing phases."]}}